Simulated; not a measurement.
{"formula": "TiTaVIr", "space_group": "Pmmm", "property": "Bader charges", "method": {"name": "r²SCAN, with Bader's analysis of the density", "program": "our DFT code", "known_error": "In our tests on over 100 crystals, our DFT code's and VASP's mean charges of an element differed by 0.01 e in the median, and by about 0.3 e at most, in perchlorates, where our DFT code's match a calculation with all the electrons."}, "notes": ["A Bader charge is not an oxidation state: in a salt it's usually smaller, and in an alloy it also counts how the atoms share the space.", "Our own script averages the atoms' charges, and gives any maximum of the density on a bond between two like atoms of a non-metal or metalloid to those atoms.", "Electrons between the atoms, as in an electride, count as an atom's unless the density has a maximum there.", "The values leave out spin–orbit coupling.", "The remaining notes are on the crystal's structure and ground state.", "r²SCAN can give a metal moments that are too large, or that the real one lacks, and can choose the wrong order."], "values": {"mean_charges_e": {"Ti": 1.28, "Ta": 0.57, "V": 0.26, "Ir": -2.12}, "mean_basin_volumes_Å3": {"Ti": 10.0, "Ta": 15.6, "V": 12.7, "Ir": 22.7}}, "structure": {"cell": {"a": 3.083, "b": 4.348, "c": 4.553}, "sites": [["Ti", "1a", 0, 0, 0], ["Ta", "1g", 0, 0.5, 0.5], ["V", "1d", 0.5, 0, 0.5], ["Ir", "1f", 0.5, 0.5, 0]], "relaxed_in": "r²SCAN", "starting_structure": "a calculated one from the Alexandria database"}, "ground_state": {"method": "r²SCAN", "program": "our DFT code", "energy_above_hull_meV_per_atom": 81, "magnetic_order": "antiferromagnetic"}, "run_times": {"this_property": ["Our DFT code, r²SCAN single point with Bader charges (16 atoms, 864 k-points, spin-polarised): 3.0 min on 16 vCPUs (Intel Xeon)."]}}